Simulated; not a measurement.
{"formula": "Au3InBi2", "space_group": "Cmcm", "property": "band gap", "method": {"name": "HSE06, without phonons or spin–orbit coupling, but for the values that name the coupling", "program": "dft", "known_error": "In our tests HSE06 closed several narrow gaps, of up to 0.3 eV, and an optical one of 0.75 eV. A zero can also be false where the real crystal has a lower symmetry."}, "values": {"band_gap_eV": 0.0, "band_gap_with_spin_orbit_eV": 0.0}, "structure": {"cell": {"a": 13.521, "b": 7.731, "c": 5.556}, "sites": [["Au", "4a", 0, 0, 0], ["Au", "8e", 0.3472, 0, 0], ["In", "4c", 0, 0.3236, 0.25], ["Bi", "8g", 0.1699, 0.8343, 0.25]], "relaxed_in": "r²SCAN+rVV10", "starting_structure": "a calculated one from the Alexandria database"}, "ground_state": {"method": "r²SCAN+rVV10", "program": "dft", "energy_above_hull_meV_per_atom": 3, "band_gap_eV": 0.0, "band_gap_with_spin_orbit_eV": 0.0, "magnetic_order": "none"}, "notes_on_the_results": {"notes": ["When HSE06 is made self-consistent with spin–orbit coupling, there is still no gap."]}, "run_times": {"this_property": ["HSE06 single point with band energies (12 atoms, 48 k-points, bands at 11 k-points): 37 s on 16 vCPUs (AMD EPYC).", "r²SCAN+SOC single point with band energies (12 atoms, 96 k-points, with a search for the band edges over many further k-points): 23 s on 16 vCPUs (Intel Xeon).", "HSE06+SOC single point with band energies (12 atoms, 48 k-points, bands at 3 k-points): 2.3 min on 32 vCPUs (AMD EPYC).", "r²SCAN single point (12 atoms, 36 k-points): 9 s on 4 vCPUs (Intel Xeon 6975P-C).", "r²SCAN single point (12 atoms, 320 k-points): 11 s on 16 vCPUs (Intel Xeon).", "r²SCAN single point with band energies (12 atoms, 175 k-points, bands at 137 k-points): 56 s on 4 vCPUs (Intel Xeon 6975P-C).", "Together these used 98 vCPU-minutes."]}}